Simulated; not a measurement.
{"formula": "TiCo6Zn5", "space_group": "P2/m", "property": "Bader charges", "method": {"name": "r²SCAN, with Bader's analysis of the density", "program": "our DFT code", "known_error": "In our tests on over 100 crystals, our DFT code's and VASP's mean charges of an element differed by 0.01 e in the median, and by about 0.3 e at most, in perchlorates, where our DFT code's match a calculation with all the electrons."}, "notes": ["Sites are numbered by element in the order of the structure's list, and are given only where an element's atoms differ by 0.05 e or more.", "A Bader charge is not an oxidation state: in a salt it's usually smaller, and in an alloy it also counts how the atoms share the space.", "Our own script averages the atoms' charges, and gives any maximum of the density on a bond between two like atoms of a non-metal or metalloid to those atoms.", "Electrons between the atoms, as in an electride, count as an atom's unless the density has a maximum there.", "The remaining notes are on the crystal's structure and ground state.", "r²SCAN puts the magnetic metals Cr, Fe and Co too low in energy beside many of their compounds, so one that has been made can seem unstable, most of all where that element is among its competing phases.", "r²SCAN can give a metal moments that are too large, or that the real one lacks, and can choose the wrong order."], "caution": "The crystal's structure or ground state is in some doubt; see the notes after the results.", "values": {"mean_charges_e": {"Ti": 1.34, "Co": -0.25, "Zn": 0.03}, "charges_of_unlike_sites_e": {"Co1": -0.36, "Co2": -0.2, "Zn1": -0.03, "Zn2": 0.02, "Zn3": 0.08}, "mean_basin_volumes_Å3": {"Ti": 9.4, "Co": 12.8, "Zn": 12.0}}, "structure": {"cell": {"a": 4.212, "b": 5.537, "c": 6.384, "beta": 101.41}, "sites": [["Ti", "1a", 0, 0, 0], ["Co", "2j", 0.5, 0.2555, 0], ["Co", "4o", 0.1432, 0.2458, 0.3407], ["Zn", "1b", 0, 0.5, 0], ["Zn", "2m", 0.3651, 0, 0.6763], ["Zn", "2n", 0.3591, 0.5, 0.6725]], "relaxed_in": "r²SCAN", "starting_structure": "a calculated one from the Alexandria database"}, "ground_state": {"method": "r²SCAN", "program": "our DFT code", "energy_above_hull_meV_per_atom": 100, "magnetic_order": "antiferromagnetic"}, "notes_on_the_results": {"notes": ["The remaining notes are on the crystal's structure and ground state.", "The crystal's relaxation began in space group Cmmm with 12 atoms in the primitive cell, and didn't keep that symmetry.", "The pattern of the opposed spins is in doubt, since the order that was lowest in rougher runs seems to lack a change of structure by which the ground state gained."]}, "run_times": {"this_property": ["Our DFT code, r²SCAN single point with Bader charges (24 atoms, 288 k-points, spin-polarised): 2.1 min on 16 vCPUs (AMD EPYC)."]}}